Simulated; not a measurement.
{"formula": "LiZr3Ir4", "space_group": "I4/mmm", "property": "optical response and colour of a metal", "method": {"name": "r²SCAN", "program": "dft", "known_error": "In our tests on 21 metals, its reflectance near 633 nm missed the measured one by 4 percentage points in the median, but by 19 to 28 in copper, TiN and AuAl₂, and in an earlier test by 38 in VN."}, "notes": ["The spectrum is that of independent particles, without local fields or spin–orbit coupling. The free electrons' damping isn't calculated, but taken as 0.1 eV. The transitions between bands are smeared by 0.1 eV, and their lifetimes, which would smooth peaks and dips, are left out.", "A reflectance is a flat surface's at normal incidence, and the colour is that of its mirror reflection in daylight. They and ε are means over polarisations. The film is free-standing and has that mean ε, and the sunlight is AM1.5G. The sphere is far smaller than the wavelength, and a value for a range is a mean over photon energy.", "The lowest plasmon is taken as the first energy at which ε₁ rises through zero with an ε₂ under 2, or under 5 if that zero is sharp. The strongest peak of energy loss can lie far higher. Over 8 eV ε₁ often grazes zero, so the plasmon can be many eV wide, and another zero could have counted. Its energy hasn't been tested against measurement."], "structure": {"cell": {"a": 4.412, "c": 13.683}, "sites": [["Li", "2a", 0, 0, 0], ["Zr", "2b", 0, 0, 0.5], ["Zr", "4e", 0, 0, 0.2444], ["Ir", "8g", 0, 0.5, 0.1233]], "relaxed_in": "r²SCAN", "starting_structure": "a calculated one from the Alexandria database"}, "values": {"unscreened_plasma_energy_of_free_electrons_eV": 5.08, "least_unscreened_plasma_energy_over_polarisations_eV": 3.62, "polarisation_of_plasmon_and_onset": "along c", "lowest_plasmon_eV": 13.92, "interband_onset_eV": null, "reflectance_percent": {"450 nm": 49, "550 nm": 50, "633 nm": 56, "650 nm": 57}, "permittivity_at_633_nm": {"ε1": -1.1, "ε2": 20}, "interband_ε2": {"0.5 eV": 35, "0.75 eV": 34, "1 eV": 31, "1.25 eV": 32, "1.5 eV": 32, "2 eV": 19, "3 eV": 15, "5 eV": 15}, "plasmonic_quality_−ε1/ε2_at_633_nm": 0.05, "colour_CIELAB": {"L*": 76, "a*": 3, "b*": 2, "C*": 4}, "sunlight_absorbed_by_an_opaque_piece_percent": 41, "daylight_through_a_10_nm_film_percent": 24, "width_of_hyperbolic_range_eV": 0.0, "absorption_of_a_small_sphere_in_water_um2_per_um3": {"400 to 700 nm": 14, "700 to 1350 nm": 4.3}, "mean_interband_ε2_from_800_to_2500_nm": 33}, "ground_state": {"method": "r²SCAN", "program": "dft", "energy_above_hull_meV_per_atom": 31, "magnetic_order": "none"}, "notes_on_the_results": {"notes": ["The free electrons' plasma energy is 5.08 eV (3.6 across c and 7.1 along c). The plasmon is given for light polarised along c, where the crystal conducts best. That polarisation's ε₁ first rises through zero at 2.25 eV, but with an ε₂ of 10 that is too damped to count as a plasmon. The lowest zero that is sharp, or has little loss, is the plasmon at 13.92 eV.", "Up to 8 eV, the mean ε₂ of the transitions between bands has a local peak of 19 at 4.4 eV. For light polarised along c, the ε₂ of the transitions between bands is already over 1 at 0.3 eV, the lowest energy that is looked at, so no onset is given. A clear window, in which it stays under 1 just above the plasmon, is looked for only where the plasmon lies under 5 eV.", "At 633 nm, by axis, ε is 0.60 + 24i across c and −4.4 + 12i along c.", "The absorption of a small sphere of it in water has no strong, clear peak between 0.5 and 5 eV, but rises to 36 μm² per μm³ by 5 eV. The sphere's plasmon needs ε₁ near −3.5 and a small ε₂.", "From 0.57 eV to 1.60 eV, ε₁ is negative for one polarisation and positive for another, and that is the widest of several such stretches. But to count as hyperbolic it has to be larger in size than ε₂ in both, and no such range is 0.05 eV wide. Within that stretch it comes nearest at 1.16 eV, where ε is 15 + 38i across c and −22 + 22i along c."]}, "run_times": {"this_property": ["r²SCAN single point with independent-particle optics (8 atoms, 512 k-points, 131 bands, k·p interpolation between the k-points): 1.7 min on 4 vCPUs (Intel Xeon)."]}}